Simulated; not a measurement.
{"property": "migration barrier, by several methods", "host": "GeO2", "host_structure": "α-quartz", "defect": "interstitial C", "charge": 4, "unpaired_electrons": 0, "definition": "The highest point of the lowest path that was found on which the guest can travel without end in at least one direction, counted from the defect's lowest form (a form is a relaxed local minimum), at a fixed charge and spin. As for diffusion in equilibrium, the path needn't pass through that form, though a guest that starts there has to get out of it first. The guest may take a host atom's site while that atom stays beside it (within 3.3 Å for the lowest form, unless the path has a lower one, and about 4.7 Å on the way, or 0.3 Å more in the larger cell). It leaves out the energy to form the defect, and any trapping at others. That path is r²SCAN's, for travel in all three dimensions. A rough first look in r²SCAN tried the charges +4, +2, 0 and −2. This one was taken as the lowest of those over part of the gap. It needn't be the stable one at a given Fermi level.", "in_every_method": "The structures are r²SCAN's, in fixed supercells on the host's r²SCAN lattice, and the other methods' values are at those. A method shares the doubts of those that it builds on. There is no zero-point, thermal or spin–orbit term, and the two functionals have no added dispersion term. The values are for supercells with no spin polarisation, and a state with opposite moments on two parts of the defect can be lower. A charged cell has a uniform background, and no correction, which would nearly cancel in a barrier.", "check_against_measurements": "The only measured barriers of interstitials in oxides were of H, Li and He in TiO₂, SnO₂ and In₂O₃. The methods agreed far better with each other than with those. The search can miss a lower form or path, which no later method would mend, and a measured barrier can include trapping or be along a harder direction.", "methods": [{"method": "r²SCAN", "program": "dft", "how": "Plane-wave PAW DFT, on the host's r²SCAN lattice, with the supercell fixed and all atoms free. Forms were relaxed from many starts and joined by climbing-image elastic bands, in r²SCAN at 420 eV, in 72 sites with one mean-value k-point. The search then went on from its low forms and hops in 243 sites with the Γ point. In all it took 249 relaxations and 253 bands in r²SCAN. r²SCAN's barrier is from single points on the deciding structures, at 520 eV with one mean-value k-point. Those runs were made earlier, and aren't among the times below.", "known_error": "It missed 5 measured barriers in oxides by 0.42 eV on average (at worst 1.16 too low).", "doubts": ["Some of these results are doubtful; see the notes after them."], "barrier_eV": 1.51, "notes_on_the_results": {"doubts": ["r²SCAN's barrier changed by +0.40 eV from the smaller supercell to the larger, so it may not be converged in the cell's size.", "In r²SCAN a form with the displaced host atom further from the guest, or the host further rearranged, lies up to 0.3 eV below the lowest compact form. It isn't the zero here, so the barrier may be too low by that much, or the defect may break up before it travels."]}}, {"method": "HSE06", "program": "dft", "how": "r²SCAN's value, plus the change from r²SCAN to HSE06 in self-consistent single points, in 72 sites at 520 eV with one mean-value k-point.", "known_error": "It missed 5 measured barriers in oxides by 0.44 eV on average (at worst 1.17 too low).", "doubts": ["Some of these results are doubtful; see the notes after them."], "barrier_eV": 1.59, "notes_on_the_results": {"doubts": ["r²SCAN's value in the smaller cell, where this and the later corrections are taken, differs from the larger cell's by 0.40 eV."]}}, {"method": "RPA+ on r²SCAN's orbitals", "program": "dft", "how": "r²SCAN's value, plus the change from r²SCAN to exact exchange with random-phase correlation and a local short-range correction, evaluated once on r²SCAN's orbitals. That is for the whole cell of 72 sites at 500 eV, without the cores' correlation, at the one k-point (½, ½, 0).", "known_error": "It missed 5 measured barriers in oxides by 0.47 eV on average (at worst 1.16 too low). Another k-point moved its change by up to 0.24 eV in a test with a small gap, and by 0.03 or less in four others.", "barrier_eV": 1.49, "each_run_with_its_scf": ["13.3 minutes on 32 vCPUs, with 20 GiB", "17.8 minutes on 32 vCPUs, with 20 GiB"]}, {"method": "RPA+ on HSE06's orbitals", "program": "dft", "how": "HSE06's value, plus the change from HSE06 to exact exchange with random-phase correlation and a local short-range correction, evaluated once on HSE06's orbitals. That is for the whole cell of 72 sites at 500 eV, without the cores' correlation, at the one k-point (½, ½, 0).", "known_error": "It missed 5 measured barriers in oxides by 0.47 eV on average (at worst 1.16 too low). Other k-points moved its change by up to 0.05 eV in five hops in Si and Ge.", "barrier_eV": 1.51, "each_run_with_its_scf": ["17.9 minutes on 32 vCPUs, with 24 GiB", "19.1 minutes on 32 vCPUs, with 24 GiB"]}, {"method": "CCSD(T) embedded in RPA+", "program": "dft", "how": "The value in RPA+ on HSE06's orbitals, plus the change when coupled cluster with singles, doubles and perturbative triples replaces it for a region around the defect, in the same cell and at the same k-point. It keeps about 8 to 11 virtual natural orbitals for each occupied one, with an MP2 correction for more. The rest of the crystal stays in RPA+.", "known_error": "It missed 5 measured barriers in oxides by 0.46 eV on average (at worst 1.13 too low). A larger region or more virtual orbitals moved it by up to 0.03 eV in five simple closed-shell hops.", "why_null": "It wasn't run, since a region of whole shells, with all the nearest neighbours of the atoms that change, would have over about 48 occupied orbitals, the limit that was set for these machines' memory.", "barrier_eV": null}], "structures": {"about": "r²SCAN's places in the smaller cell, in Å, of the atoms near the change, at the minimum and then at the saddle, where like atoms are paired by nearness. The saddle needn't lie beside the minimum, so the arrows needn't show a single hop, and an atom's periodic image may be nearer to the guest than the place that is shown.", "unit_cell_ang": [[4.986, 0.0, 0.0], [-2.493, 4.318, 0.0], [0.0, 0.0, 5.677]], "supercell_ang": [[9.973, 0.0, 0.0], [-4.986, 8.637, 0.0], [0.0, 0.0, 11.354]], "atoms": ["C 0.00 0.00 0.00 → 0.02 -0.73 0.24", "O -0.24 -0.83 2.45 → -0.49 -0.68 1.31", "O -0.42 0.99 0.71 → -0.25 2.12 0.86", "Ge -0.04 -2.08 3.65 → -0.18 -2.79 4.27", "Ge 0.78 -2.37 -3.18 → 0.13 -1.95 -2.43", "Ge 0.08 0.87 2.51 → 0.67 2.21 2.28", "Ge -0.16 3.85 -1.16 → -0.07 3.18 -0.59", "Ge 0.81 3.29 6.10 → 0.02 2.99 5.38", "Ge 2.52 2.59 3.34 → 2.61 1.97 4.04", "O -0.79 -0.80 -0.63 → -0.76 -1.36 -0.82", "O 1.28 -0.13 -0.11 → 1.16 -0.28 -0.19", "O 1.74 3.44 4.70 → 1.74 3.09 5.04", "O -0.56 4.70 0.25 → -0.68 4.70 0.00", "O 4.13 2.12 3.83 → 4.30 2.02 4.13", "O -0.39 4.56 6.17 → -0.66 4.50 5.81", "O 1.72 -2.55 -1.76 → 1.70 -2.37 -1.85", "O -0.55 -3.54 2.88 → -0.70 -3.78 2.97", "O -0.98 2.48 -1.83 → -0.90 2.35 -1.85", "O -0.87 -1.47 5.07 → -0.98 -1.38 4.84", "O 1.63 -2.29 4.15 → 1.49 -2.40 4.15", "O -0.48 -3.56 -3.12 → -0.66 -3.43 -2.83", "O 1.75 1.08 2.90 → 1.59 0.93 3.06", "O 0.02 -0.89 -3.62 → -0.12 -0.81 -3.70", "O 1.53 3.51 -1.23 → 1.62 3.24 -0.97", "O -0.82 2.00 3.45 → -0.62 2.52 3.66", "O -0.02 1.88 6.68 → -0.31 1.73 6.53", "O 2.27 3.64 1.98 → 2.13 3.30 2.37", "O -0.55 5.23 -2.46 → -0.56 5.25 -2.75", "O 2.24 3.46 7.39 → 2.45 3.43 7.60", "O 2.29 -2.48 -4.41 → 2.39 -2.36 -4.56", "O -0.54 -4.28 5.57 → -0.49 -4.12 5.69", "O 1.95 0.12 5.86 → 1.88 0.19 5.72", "Ge 2.31 -1.59 -0.43 → 2.46 -1.54 -0.51", "Ge -2.55 -1.20 -0.19 → -2.58 -1.58 -0.22", "O 2.19 -2.46 1.05 → 2.28 -2.36 1.01", "O -3.41 0.25 0.12 → -3.04 0.04 0.16", "O 2.21 -4.99 -3.56 → 2.29 -5.04 -3.69", "Ge 0.92 0.50 7.21 → 0.85 0.56 7.13", "O -2.69 3.50 1.91 → -2.68 3.59 1.89", "O -2.56 -2.27 1.15 → -2.77 -2.66 1.14", "Ge -2.60 -1.49 5.30 → -2.67 -1.42 5.34", "Ge -1.56 -3.85 -4.46 → -1.67 -3.79 -4.19", "O 2.19 5.96 6.61 → 2.23 6.09 6.69", "Ge -2.70 2.47 -2.23 → -2.58 2.55 -2.28", "Ge 3.35 4.93 1.52 → 3.18 4.61 1.64", "Ge 5.07 2.77 5.16 → 5.24 2.85 5.39", "Ge -1.56 4.80 7.41 → -1.62 4.91 7.26", "Ge 2.52 -1.43 5.34 → 2.44 -1.46 5.31", "Ge -2.53 2.40 3.25 → -2.45 2.54 3.24", "Ge -1.72 4.90 1.58 → -1.68 4.95 1.43", "Ge 2.43 2.53 -2.35 → 2.50 2.47 -2.28", "O 4.54 1.89 0.97 → 4.91 1.82 1.08", "O -3.22 3.01 4.74 → -3.16 3.15 4.73", "Ge 0.02 6.99 -2.07 → 0.01 6.83 -2.24"]}, "run_times": ["r²SCAN single point, in the DFT code, 2 runs (73 atoms): 8 to 9 s each on 16 vCPUs (AMD EPYC).", "HSE06 single point, in the DFT code, 2 runs (73 atoms): 29 to 31 s each on 16 vCPUs (AMD EPYC).", "RPA+ single point on r²SCAN's orbitals, in the DFT code, 2 runs (73 atoms): 801 to 1,067 s each on 32 vCPUs (AMD EPYC).", "RPA+ single point on HSE06's orbitals, in the DFT code, 2 runs (73 atoms): 1,076 to 1,146 s each on 32 vCPUs (AMD EPYC)."]}